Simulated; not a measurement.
{"material": "Ti₃Cu₄ on Si(001)", "family": "metallic compounds on silicon and germanium", "design": {"semiconductor": "Si", "face": "(001)", "contact": "Ti3Cu4"}, "name": "Ti₃Cu₄ on Si(001)", "semiconductor": "Si", "semiconductor_face": "(001)", "contact": "Ti3Cu4", "contact_structure": "relaxed from COD 1525233", "contact_space_group": "I4/mmm", "spin": "none, so any magnetic order is left out", "terminating_element": null, "segregated_element": null, "method": "Periodic cells of alternating semiconductor and contact, each with two interfaces and its own orientation of the contact, which takes the strain. The learned potential PET-MAD chose each cell's endings and arrangement. Our DFT code then relaxed all but the semiconductor's middle in r²SCAN (PAW, 480 eV). A barrier joins r²SCAN's Fermi level to the bulk's HSE06 band edges through the electrostatic potential in that middle, with spin–orbit coupling in the valence edge. It and the interface energy are means of the cell's two interfaces. The interface energy is against the bulk semiconductor and the strained contact, whose strain energy is the learned potential's, at the chemical potentials given, which are in the middle of any range that is left free, and against the pure element for any added atoms. That with no reservoir has each cell at the potentials that favour it least, of those that the two crystals allow. A relaxation has settled once its forces are under 0.12 eV/Å and the next step promises under 0.03 eV, or once they are under 0.35 eV/Å and two steps have gained under 0.03 eV.", "check_against_measurements": {"summary": "This method failed its comparison with measurements on such contacts. Against published barriers of 12 compound contacts on Si and Ge, half of them sputtered nitrides and most with one reading, it was 0.30 eV off (root mean square). The difference between two contacts was 0.36 eV off, which is worse than the 0.26 eV of predicting none, and had the right sign in only 7 of 18 pairs that differ by 0.2 eV or more. Three of the nitrides, including the worst miss, had an amorphous layer at the interface, which the calculation lacks, but it fails without them too. SiGe and interface energies are unchecked. So these values are this method's, and aren't known to be a real contact's.", "properties": {}}, "notes": ["every interface is clean and at 0 K; the search lets the outer 3 to 4 Å of each crystal mix, which for a reactive metal can take up most or all of the contact, as that may be only 11 Å thick", "the search is short and can miss the lowest arrangement, and the barriers have no image lowering or band bending", "the k-mesh is shifted to leave out the zone's centre, so states at a band's very edge aren't sampled; a negative barrier means that the Fermi level lies in the band, and its size is rough", "VASP supplied the band edges' small steps from the k-mesh to the true extrema, and the spin–orbit shift"], "caution": "Some of these results are doubtful; see the notes after them.", "electron_barrier_eV": 0.34, "hole_barrier_eV": 0.78, "hse06_band_gap_eV": 1.12, "interface_energy_J_per_m2": -0.11, "interface_energy_with_no_reservoir_J_per_m2": 0.14, "values_are": "means over the cells", "cells_without_a_result": 0, "barrier_standard_error_eV": 0.14, "barrier_standard_error_is": "from the 0.14 eV by which such a contact's cells usually scatter", "chemical_potentials_against_the_elements_eV": {"Si": 0.0, "Ti": -0.16, "Cu": -0.12}, "cells": [{"contact_face": "(001)", "contact_strains_percent": [-2.5, -2.5], "area_angstrom2": 74.0, "formula": "Cu49Si86Ti51", "electron_barrier_eV": 0.34, "hole_barrier_eV": 0.78, "interface_energy_J_per_m2": -0.11, "rough_electron_barriers_at_the_semiconductors_upper_and_lower_faces_from_the_field_in_its_middle_eV": [0.43, 0.26], "depth_of_the_deepest_atom_whose_bonding_differs_from_the_bulks_angstrom": 4.1, "k_mesh": [4, 4, 1], "largest_force_eV_per_angstrom": 0.098, "relaxation_settled": true, "thickest_mixed_layer_angstrom": 3.0, "contact_atoms": 100, "contact_atoms_over_3.6_angstrom_from_the_semiconductors": 57, "structure_from_the_learned_potential": {"lattice_angstrom": [[3.846, 7.693, 0.0], [-7.693, 3.846, 0.0], [-1.29, -0.153, 40.889]], "species": ["Cu", "Cu", "Cu", "Cu", "Cu", "Cu", "Cu", "Cu", "Cu", "Cu", "Cu", "Cu", "Cu", "Cu", "Cu", "Cu", "Si", "Si", "Si", "Ti", "Si", "Ti", "Ti", "Ti", "Ti", "Ti", "Ti", "Ti", "Si", "Ti", "Si", "Ti", "Si", "Si", "Si", "Si", "Si", "Si", "Si", "Si", "Si", "Si", "Si", "Si", "Si", "Si", "Si", "Si", "Si", "Si", "Si", "Si", "Si", "Si", "Si", "Si", "Si", "Si", "Si", "Si", "Si", "Si", "Si", "Si", "Si", "Si", "Si", "Si", "Si", "Si", "Si", "Si", "Si", "Si", "Si", "Si", "Si", "Si", "Si", "Si", "Si", "Si", "Si", "Si", "Si", "Si", "Si", "Si", "Si", "Si", "Si", "Si", "Si", "Si", "Si", "Si", "Si", "Si", "Si", "Si", "Si", "Si", "Si", "Si", "Cu", "Si", "Ti", "Si", "Ti", "Ti", "Si", "Si", "Si", "Si", "Ti", "Ti", "Ti", "Ti", "Ti", "Si", "Ti", "Si", "Ti", "Ti", "Ti", "Ti", "Ti", "Ti", "Ti", "Ti", "Cu", "Cu", "Cu", "Cu", "Cu", "Cu", "Cu", "Cu", "Cu", "Cu", "Cu", "Cu", "Cu", "Cu", "Cu", "Cu", "Ti", "Ti", "Ti", "Ti", "Ti", "Ti", "Ti", "Ti", "Cu", "Cu", "Cu", "Cu", "Cu", "Cu", "Cu", "Cu", "Cu", "Cu", "Cu", "Cu", "Cu", "Cu", "Cu", "Cu", "Ti", "Ti", "Ti", "Ti", "Ti", "Ti", "Ti", "Ti", "Ti", "Ti", "Ti", "Ti", "Ti", "Ti", "Ti", "Ti"], "cartesian_positions_angstrom": [[-2.514, 10.455, -15.291], [2.579, 5.72, -15.22], [-1.306, 7.608, -15.224], [1.485, 8.732, -15.204], [0.366, 2.019, -15.195], [-0.38, 4.734, -15.18], [-4.069, 6.541, -15.153], [-3.229, 4.007, -15.16], [-0.501, 9.79, -14.113], [-5.418, 4.742, -14.098], [3.366, 7.736, -14.003], [1.725, 3.77, -13.962], [0.611, 6.557, -13.869], [-3.22, 8.405, -13.778], [-1.501, 3.112, -13.665], [-2.045, 5.737, -13.305], [-1.056, 7.964, -12.825], [-2.463, 10.512, -12.763], [-4.466, 6.424, -12.593], [1.404, 8.73, -12.552], [0.107, 4.535, -12.524], [0.5, 1.768, -12.392], [2.679, 5.91, -12.378], [-3.893, 3.777, -12.262], [0.043, 6.563, -11.021], [-2.797, 7.567, -11.022], [-1.572, 3.595, -10.825], [1.854, 3.742, -10.63], [0.086, 9.421, -10.438], [-6.115, 3.702, -10.35], [-3.922, 5.412, -10.229], [2.338, 7.835, -10.184], [-4.082, 9.496, -9.962], [0.136, 1.959, -9.886], [-1.704, 5.847, -9.107], [-1.821, 9.395, -8.901], [1.422, 5.793, -8.867], [-2.043, 2.028, -8.664], [-5.607, 5.731, -8.597], [-1.907, 4.016, -7.528], [-1.905, 7.568, -7.476], [1.912, 3.927, -7.458], [-5.772, 3.703, -7.463], [1.922, 7.675, -7.449], [-0.002, 7.689, -6.109], [-3.825, 3.852, -6.141], [-3.835, 7.71, -6.129], [-7.691, 3.829, -6.113], [-0.017, 3.848, -6.121], [0.0, 9.616, -4.76], [-3.846, 5.77, -4.76], [-3.846, 9.616, -4.76], [0.0, 1.923, -4.76], [0.0, 5.77, -4.76], [1.923, 5.77, -3.4], [-1.923, 1.923, -3.4], [-1.923, 5.77, -3.4], [-1.923, 9.616, -3.4], [-5.77, 5.77, -3.4], [1.923, 7.693, -2.04], [-1.923, 3.846, -2.04], [-1.923, 7.693, -2.04], [-5.77, 3.846, -2.04], [-5.77, 7.693, -2.04], [-3.846, 7.693, -0.68], [-7.693, 3.846, -0.68], [0.0, 3.846, -0.68], [0.0, 7.693, -0.68], [-3.846, 3.846, -0.68], [-3.846, 9.616, 0.68], [0.0, 1.923, 0.68], [0.0, 5.77, 0.68], [0.0, 9.616, 0.68], [-3.846, 5.77, 0.68], [-1.923, 5.77, 2.04], [-1.923, 9.616, 2.04], [-5.77, 5.77, 2.04], [1.923, 5.77, 2.04], [-1.923, 1.923, 2.04], [-1.923, 7.693, 3.4], [-5.77, 3.846, 3.4], [-5.77, 7.693, 3.4], [1.923, 7.693, 3.4], [-1.923, 3.846, 3.4], [0.0, 3.846, 4.76], [0.0, 7.693, 4.76], [-3.846, 3.846, 4.76], [-3.846, 7.693, 4.76], [-3.846, 11.539, 4.76], [-0.016, 5.764, 6.148], [-0.036, 9.623, 6.07], [-3.874, 5.742, 6.137], [-3.831, 9.647, 6.144], [0.046, 1.912, 6.141], [-1.961, 1.889, 7.368], [-1.97, 5.678, 7.495], [1.933, 5.901, 7.494], [-1.888, 9.77, 7.524], [-5.747, 5.595, 7.567], [-5.3, 7.695, 8.427], [-1.884, 7.767, 8.708], [-2.409, 3.625, 8.837], [1.904, 7.824, 8.952], [-6.149, 3.686, 9.389], [-4.155, 2.148, 9.58], [-0.324, 3.612, 10.038], [-1.793, 5.649, 10.189], [-3.655, 7.718, 10.245], [1.458, 5.413, 10.214], [-5.757, 6.154, 10.295], [-0.064, 7.583, 10.313], [-0.48, 1.282, 10.407], [-3.827, 10.206, 11.02], [-4.43, 3.949, 11.108], [-2.271, 2.742, 11.842], [-1.606, 9.141, 11.959], [1.918, 7.55, 12.15], [-6.627, 4.574, 12.3], [-3.442, 5.931, 12.292], [0.391, 3.472, 12.435], [-4.757, 8.328, 12.439], [-0.778, 6.689, 12.613], [-4.462, 3.612, 13.778], [-3.664, 10.342, 13.89], [-1.59, 4.608, 13.914], [1.069, 5.525, 14.003], [-0.796, 1.746, 14.063], [0.234, 8.596, 14.062], [-5.514, 6.404, 14.1], [-2.651, 7.656, 14.178], [-6.534, 4.474, 15.428], [-3.445, 5.556, 15.439], [2.096, 7.433, 15.453], [-4.731, 8.443, 15.485], [-1.664, 9.6, 15.525], [-2.648, 2.834, 15.531], [-0.747, 6.621, 15.551], [0.301, 3.565, 15.575], [-3.705, 10.31, 16.752], [-2.695, 7.614, 16.783], [0.25, 8.555, 16.761], [1.117, 5.573, 16.808], [-5.45, 6.393, 16.765], [-4.555, 3.783, 16.764], [-1.554, 4.65, 16.783], [-0.782, 1.663, 16.745], [2.107, 7.491, 18.21], [-4.634, 8.418, 18.219], [-1.703, 9.508, 18.206], [-0.734, 6.618, 18.23], [0.279, 3.581, 18.224], [-6.543, 4.568, 18.188], [-3.518, 5.605, 18.208], [-2.636, 2.755, 18.21], [-3.7, 10.331, 19.64], [-2.65, 7.594, 19.644], [0.221, 8.553, 19.641], [1.157, 5.566, 19.645], [-5.479, 6.412, 19.642], [-4.571, 3.744, 19.638], [-1.571, 4.63, 19.643], [-0.78, 1.713, 19.64], [2.102, 7.5, 20.934], [-4.627, 8.401, 20.932], [-1.712, 9.514, 20.921], [-0.718, 6.601, 20.92], [0.309, 3.591, 20.91], [-6.577, 4.562, 20.911], [-3.49, 5.607, 20.92], [-2.656, 2.77, 20.923], [-3.667, 10.369, 22.418], [-2.628, 7.525, 22.416], [0.21, 8.512, 22.396], [1.189, 5.557, 22.419], [-5.515, 6.483, 22.4], [-4.584, 3.709, 22.386], [-1.619, 4.628, 22.405], [-0.754, 1.749, 22.408], [2.102, 7.553, 24.135], [-4.578, 8.39, 24.16], [-1.707, 9.48, 24.129], [-0.676, 6.555, 24.183], [0.271, 3.622, 24.193], [-6.54, 4.607, 24.162], [-3.536, 5.58, 24.147], [-2.701, 2.752, 24.137]]}, "structure_relaxed_in_r2scan": {"lattice_angstrom": [[3.846, 7.693, 0.0], [-7.693, 3.846, 0.0], [-1.309, -0.168, 40.876]], "species": ["Cu", "Cu", "Cu", "Cu", "Cu", "Cu", "Cu", "Cu", "Cu", "Cu", "Cu", "Cu", "Cu", "Cu", "Cu", "Cu", "Si", "Si", "Si", "Ti", "Si", "Ti", "Ti", "Ti", "Ti", "Ti", "Ti", "Ti", "Si", "Ti", "Si", "Ti", "Si", "Si", "Si", "Si", "Si", "Si", "Si", "Si", "Si", "Si", "Si", "Si", "Si", "Si", "Si", "Si", "Si", "Si", "Si", "Si", "Si", "Si", "Si", "Si", "Si", "Si", "Si", "Si", "Si", "Si", "Si", "Si", "Si", "Si", "Si", "Si", "Si", "Si", "Si", "Si", "Si", "Si", "Si", "Si", "Si", "Si", "Si", "Si", "Si", "Si", "Si", "Si", "Si", "Si", "Si", "Si", "Si", "Si", "Si", "Si", "Si", "Si", "Si", "Si", "Si", "Si", "Si", "Si", "Si", "Si", "Si", "Si", "Cu", "Si", "Ti", "Si", "Ti", "Ti", "Si", "Si", "Si", "Si", "Ti", "Ti", "Ti", "Ti", "Ti", "Si", "Ti", "Si", "Ti", "Ti", "Ti", "Ti", "Ti", "Ti", "Ti", "Ti", "Cu", "Cu", "Cu", "Cu", "Cu", "Cu", "Cu", "Cu", "Cu", "Cu", "Cu", "Cu", "Cu", "Cu", "Cu", "Cu", "Ti", "Ti", "Ti", "Ti", "Ti", "Ti", "Ti", "Ti", "Cu", "Cu", "Cu", "Cu", "Cu", "Cu", "Cu", "Cu", "Cu", "Cu", "Cu", "Cu", "Cu", "Cu", "Cu", "Cu", "Ti", "Ti", "Ti", "Ti", "Ti", "Ti", "Ti", "Ti", "Ti", "Ti", "Ti", "Ti", "Ti", "Ti", "Ti", "Ti"], "cartesian_positions_angstrom": [[-2.466, 10.494, -15.236], [2.578, 5.727, -15.197], [-1.302, 7.621, -15.186], [1.509, 8.711, -15.188], [0.39, 1.994, -15.182], [-0.385, 4.756, -15.132], [-4.062, 6.595, -15.124], [-3.227, 4.008, -15.144], [-0.462, 9.802, -14.089], [-5.378, 4.766, -14.073], [3.369, 7.707, -13.968], [1.724, 3.777, -13.948], [0.631, 6.588, -13.847], [-3.208, 8.455, -13.752], [-1.524, 3.106, -13.664], [-2.082, 5.749, -13.36], [-1.064, 8.003, -12.803], [-2.464, 10.56, -12.722], [-4.47, 6.471, -12.56], [1.417, 8.734, -12.538], [0.077, 4.538, -12.547], [0.528, 1.789, -12.441], [2.671, 5.845, -12.359], [-3.897, 3.793, -12.235], [0.049, 6.594, -11.06], [-2.751, 7.447, -10.954], [-1.563, 3.617, -10.77], [1.808, 3.834, -10.536], [0.136, 9.421, -10.419], [-6.098, 3.696, -10.259], [-3.986, 5.377, -10.261], [2.34, 7.717, -10.122], [-4.018, 9.442, -9.922], [0.117, 1.922, -9.964], [-1.505, 5.897, -9.028], [-1.758, 9.346, -8.919], [1.09, 5.816, -8.837], [-2.054, 1.991, -8.655], [-5.623, 5.729, -8.592], [-1.904, 3.996, -7.55], [-1.92, 7.588, -7.433], [1.873, 3.979, -7.519], [-5.762, 3.708, -7.454], [1.903, 7.624, -7.444], [-0.008, 7.695, -6.088], [-3.822, 3.854, -6.151], [-3.88, 7.721, -6.144], [-7.694, 3.819, -6.117], [-0.019, 3.837, -6.133], [0.0, 9.616, -4.76], [-3.846, 5.77, -4.76], [-3.846, 9.616, -4.76], [0.0, 1.923, -4.76], [0.0, 5.77, -4.76], [1.923, 5.77, -3.4], [-1.923, 1.923, -3.4], [-1.923, 5.77, -3.4], [-1.923, 9.616, -3.4], [-5.77, 5.77, -3.4], [1.923, 7.693, -2.04], [-1.923, 3.846, -2.04], [-1.923, 7.693, -2.04], [-5.77, 3.846, -2.04], [-5.77, 7.693, -2.04], [-3.846, 7.693, -0.68], [-7.693, 3.846, -0.68], [0.0, 3.846, -0.68], [0.0, 7.693, -0.68], [-3.846, 3.846, -0.68], [-3.846, 9.616, 0.68], [0.0, 1.923, 0.68], [0.0, 5.77, 0.68], [0.0, 9.616, 0.68], [-3.846, 5.77, 0.68], [-1.923, 5.77, 2.04], [-1.923, 9.616, 2.04], [-5.77, 5.77, 2.04], [1.923, 5.77, 2.04], [-1.923, 1.923, 2.04], [-1.923, 7.693, 3.4], [-5.77, 3.846, 3.4], [-5.77, 7.693, 3.4], [1.923, 7.693, 3.4], [-1.923, 3.846, 3.4], [0.0, 3.846, 4.76], [0.0, 7.693, 4.76], [-3.846, 3.846, 4.76], [-3.846, 7.693, 4.76], [-3.846, 11.539, 4.76], [-0.02, 5.764, 6.145], [-0.041, 9.623, 6.082], [-3.891, 5.749, 6.143], [-3.825, 9.65, 6.147], [0.041, 1.908, 6.138], [-1.954, 1.861, 7.376], [-1.974, 5.679, 7.48], [1.931, 5.884, 7.489], [-1.895, 9.765, 7.556], [-5.766, 5.598, 7.578], [-5.225, 7.683, 8.412], [-1.878, 7.758, 8.73], [-2.404, 3.627, 8.826], [1.936, 7.804, 8.977], [-6.181, 3.654, 9.438], [-4.155, 2.17, 9.595], [-0.317, 3.621, 10.046], [-1.754, 5.678, 10.182], [-3.667, 7.677, 10.251], [1.44, 5.416, 10.212], [-5.782, 6.176, 10.306], [-0.052, 7.63, 10.334], [-0.469, 1.295, 10.387], [-3.832, 10.205, 11.014], [-4.461, 3.916, 11.151], [-2.291, 2.743, 11.826], [-1.645, 9.168, 12.001], [1.965, 7.588, 12.168], [-6.662, 4.623, 12.317], [-3.468, 5.922, 12.271], [0.41, 3.531, 12.435], [-4.705, 8.336, 12.45], [-0.761, 6.657, 12.562], [-4.498, 3.6, 13.799], [-3.654, 10.357, 13.904], [-1.61, 4.611, 13.875], [1.082, 5.553, 13.981], [-0.817, 1.782, 14.03], [0.236, 8.558, 14.034], [-5.543, 6.446, 14.098], [-2.626, 7.59, 14.156], [-6.533, 4.52, 15.431], [-3.526, 5.536, 15.436], [2.12, 7.464, 15.454], [-4.666, 8.463, 15.477], [-1.687, 9.544, 15.508], [-2.662, 2.802, 15.52], [-0.717, 6.573, 15.548], [0.246, 3.629, 15.56], [-3.68, 10.347, 16.745], [-2.683, 7.546, 16.778], [0.24, 8.521, 16.749], [1.174, 5.572, 16.792], [-5.498, 6.466, 16.764], [-4.583, 3.736, 16.742], [-1.631, 4.653, 16.767], [-0.756, 1.692, 16.744], [2.125, 7.501, 18.199], [-4.602, 8.442, 18.216], [-1.703, 9.475, 18.193], [-0.723, 6.58, 18.22], [0.246, 3.624, 18.215], [-6.532, 4.59, 18.191], [-3.572, 5.583, 18.199], [-2.652, 2.735, 18.201], [-3.659, 10.366, 19.636], [-2.645, 7.543, 19.635], [0.22, 8.512, 19.634], [1.184, 5.573, 19.642], [-5.518, 6.483, 19.634], [-4.588, 3.701, 19.638], [-1.641, 4.63, 19.642], [-0.762, 1.726, 19.635], [2.123, 7.505, 20.915], [-4.594, 8.432, 20.915], [-1.708, 9.466, 20.906], [-0.718, 6.567, 20.911], [0.264, 3.631, 20.904], [-6.545, 4.603, 20.904], [-3.564, 5.598, 20.908], [-2.664, 2.734, 20.905], [-3.648, 10.382, 22.399], [-2.638, 7.511, 22.409], [0.216, 8.488, 22.391], [1.19, 5.561, 22.417], [-5.531, 6.516, 22.401], [-4.586, 3.693, 22.387], [-1.656, 4.626, 22.406], [-0.754, 1.756, 22.401], [2.117, 7.537, 24.128], [-4.573, 8.423, 24.155], [-1.704, 9.469, 24.124], [-0.69, 6.551, 24.167], [0.246, 3.631, 24.186], [-6.539, 4.615, 24.144], [-3.557, 5.575, 24.15], [-2.707, 2.73, 24.139]]}}], "notes_on_the_results": {"notes": ["in its cell the two crystals have mixed, so the interface isn't abrupt: the barrier there is that of the mixed layer found, and not of the contact's own crystal and face, and the interface energy includes the heat of that reaction, as far as this thin cell and short search let it go", "the search could add or remove atoms at the chemical potentials given, as if from a reservoir, and the interface energy includes what that gained; had the two crystals been their only source, with pure elements left over, the same cells would give 0.14 J/m², or less if those elements reacted in turn"]}, "run_times": ["structure search with the learned potential PET-MAD (186 atoms): 927 s on 16 vCPUs (AMD EPYC).", "r²SCAN relaxation in our DFT code (186 atoms): 248 s on 16 vCPUs (AMD EPYC).", "r²SCAN single point in our DFT code (186 atoms): 1,006 s on 60 vCPUs (AMD EPYC)."]}